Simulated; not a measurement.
{"fragment": "SiF2I", "formula": "SiF2I", "face": "CoSi₂(111)", "about": "Part of a network of reactions for the thermal atomic layer deposition of CoSi2 on itself. The slab was cut from the crystal at rev-vdW-DF2's lattice (a = 5.349 Å), and is 10.7 Å thick, with its lowest 50% of atoms held and Si outermost. In rev-vdW-DF2 it had the lowest surface energy of 18 endings of 9 low-index faces that aren't polar, each in its smallest cell, at chemical potentials midway between those of the film's equilibria with its two neighbouring solids. In rev-vdW-DF2's tests of this slab with Cl, CO and an adatom, a finer k-mesh than the energies' moved an energy of adsorption by up to 0.02 eV (1.6%), a wider cell (where the site was the same) by 0.01 eV (1.2%), and more held layers by 0.09 eV (7.5%), where the percentages are of those energies' mean size.", "method": "Plane-wave PAW DFT. rev-vdW-DF2 made the structures and vibrations, from starts that learned potentials proposed, and r²SCAN+rVV10, optB88-vdW and RPBE are single points on those structures. optB88-vdW is close kin to rev-vdW-DF2, so their agreement shows little, and RPBE has no dispersion, so it binds large fragments too weakly. A star marks what is adsorbed. Each fragment is alone in its cell on a clean face, where a film that grows is crowded and rough. Energies are electronic, with no zero-point energy unless they say so. The slab is Co36Si72, with its lowest 54 atoms held, in a cell of 1.12 nm² by 27.5 Å, with a dipole correction. Its k-mesh is 2×2 shifted for structures and 3×3 shifted for energies, which are extrapolated from a Gaussian smearing of 0.2 eV. Each energy had a search for lower electronic states. rev-vdW-DF2's also tested for a magnet, and the other methods have spin only where it found one. Free molecules and solids were relaxed in rev-vdW-DF2 too, in cells and meshes of their own, and each method has one cutoff for them and the slab. Atoms count as bonded within 1.22 times the sum of their covalent radii plus 0.1 Å, and hollows of different stacking aren't told apart. Wavenumbers are with the slab held still, so by the reduced mass the stretch of a bond to one of its atoms is too low, by up to about half where that atom is much the lighter.", "search": "The learned potential PET-MAD relaxed 112 starts, which were made by docking it at random sites. It then tried 64 changes to the lowest. Another learned potential relaxed 144 more starts. DFT relaxed 5 of the proposed structures.", "known_errors": ["Against 9 binding energies of H, O and small molecules on Ru, Rh and Ir, derived from measurements, the mean absolute error was 0.33 eV (29% of the mean size) in rev-vdW-DF2, 0.49 (43%) in r²SCAN+rVV10, 0.33 (29%) in optB88-vdW and 0.29 (25%) in RPBE. In rev-vdW-DF2, all of them were too strong. RPBE's error is mostly that of NH₃ and two alkanes, which it binds too weakly or not at all. In rev-vdW-DF2, 7 differences between them of over 0.2 eV (0.61 on average) were 25% off, and 100% had the right sign. So rev-vdW-DF2 missed our pass mark (0.2 eV and 25%, with differences under 50% off and 85% right in sign). Trends between faces are barely tested. No measured case had a halogen, a precursor or a large ligand, or was on Mo or a compound.", "A random 75 early fragments were searched again, about three times as hard and from another seed. In rev-vdW-DF2 that found a state over 0.1 eV lower (3% of a mean formation energy) in 6 of them, by at most 0.8 eV. The larger ones among them had had about 50 to 65 starts on PET-MAD, where later ones have 112."], "first_starts_that_became_something_else_on_PET-MAD": {"SiF2* + I*": 13, "SiF* + F* + I*": 2, "SiFI* + F*": 1, "SiI* + 2 F*": 1}, "formation_energy_eV": {"reaction": "2 HF(g) + SiH4(g) + HI(g) → SiF2I* + 3.5 H2(g)", "rev-vdW-DF2": -4.22, "r²SCAN+rVV10": -4.54, "optB88-vdW": -4.33, "RPBE": -3.19, "range": "1.35 eV, 33% of their mean size (0.32 eV without RPBE)", "signs": "agree"}, "in_rev-vdW-DF2": {"bonded": "Si to 1 Co and 1 Si", "bonds_to_the_slab_Å": {"Si2–Co(s)": [2.28], "Si2–Si(s)": [2.89]}, "own_bonds_Å": {"F1–Si2": 1.62, "Si2–F3": 1.62, "Si2–I4": 2.51}, "bader_charge_e": -0.14, "bader_charges_e": {"F1": -0.86, "Si2": 2.05, "F3": -0.86, "I4": -0.47}, "work_function_eV": {"clean": 5.15, "with_it": 5.65}, "d_band_centre_of_the_bonded_atoms_when_clean_eV": -1.26, "largest_move_of_a_slab_atom_Å": 0.25, "wavenumbers_cm-1": "10 33 55 68 168 169 180 198 325 367 777 828", "poses_and_their_eV_above_it_on_the_structures_mesh": [["Si to 1 Co and 1 Si", 0.0], ["Si to 1 Si", 0.43]], "structure_Å": "F1 0.00 0.00 2.52; Si2 1.26 -0.76 1.84; F3 2.53 -0.01 2.52; I4 1.25 -2.94 3.09; Co(s) 1.27 -0.80 -0.43; Si(s) 1.26 1.45 -0.02"}, "run_times": ["a search for a fragment's poses with the learned potential PET-MAD (112 atoms): 576 s on 16 vCPUs (Intel Xeon).", "relaxations with a learned potential, and not DFT (112 atoms): 21 s on one shared H100.", "rev-vdW-DF2 relaxation of a slab, 6 runs (108 to 112 atoms): 32 to 261 s each on 16 vCPUs (AMD EPYC, Intel Xeon).", "rev-vdW-DF2 single point on a slab, with a search for lower electronic states, 3 runs (108 to 112 atoms): 19 to 1,095 s each on 16 vCPUs (AMD EPYC, Intel Xeon).", "r²SCAN+rVV10 single point on a slab, with a search for lower electronic states, 2 runs (108 to 112 atoms): 115 to 189 s each on 16 vCPUs (AMD EPYC).", "optB88-vdW single point on a slab, with a search for lower electronic states, 2 runs (108 to 112 atoms): 45 to 64 s each on 16 vCPUs (AMD EPYC).", "RPBE single point on a slab, with a search for lower electronic states, 2 runs (108 to 112 atoms): 34 to 64 s each on 16 vCPUs (AMD EPYC, Intel Xeon).", "rev-vdW-DF2 force constants of an adsorbate by finite differences in the DFT code (112 atoms): 395 s on 16 vCPUs (AMD EPYC)."]}